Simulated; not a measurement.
{"fragment": "Ti(CH3CH(CH3)OH)(CH3CH(CH3)O)(NH2)", "formula": "TiC6H17NO2", "face": "TiN(100)", "about": "Part of a network of reactions for the thermal atomic layer deposition of TiN on itself. The slab was cut from the crystal at rev-vdW-DF2's lattice (a = 4.230 Å), and is 6.4 Å thick, with its lowest 50% of atoms held and N and Ti outermost. In rev-vdW-DF2 it had the lowest surface energy of 6 endings with the film's own formula, of 6 low-index faces that aren't polar, each in its smallest cell. In rev-vdW-DF2's tests of this slab with Cl, CO and an adatom, a finer k-mesh than the energies' moved an energy of adsorption by up to 0.03 eV (1.4%), a wider cell (where the site was the same) by 0.010 eV (0.5%), and more held layers by 0.12 eV (6.2%), where the percentages are of those energies' mean size. Its low work function can bring the program's warning of density in the vacuum, but 7.5 Å more vacuum moved the energies of NH₃, NH₂ and Br by under 0.001 eV (0.1% of their binding). Vibrations are taken on a rigid slab, so by the reduced mass the stretch of a bond to one of its N, other than H's, can be a quarter or more too low.", "method": "Plane-wave PAW DFT. rev-vdW-DF2 made the structures and vibrations, from starts that learned potentials proposed, and r²SCAN+rVV10, optB88-vdW and RPBE are single points on those structures. optB88-vdW is close kin to rev-vdW-DF2, so their agreement shows little, and RPBE has no dispersion, so it binds large fragments too weakly. A star marks what is adsorbed. Each fragment is alone in its cell on a clean face, where a film that grows is crowded and rough. Energies are electronic, with no zero-point energy unless they say so. The slab is Ti60N60, with its lowest 60 atoms held, in a cell of 1.34 nm² by 25 Å, with a dipole correction. Its k-mesh is 2×2 shifted for structures and 2×2 shifted for energies, which are extrapolated from a Gaussian smearing of 0.2 eV. Each energy had a search for lower electronic states. rev-vdW-DF2's also tested for a magnet, and the other methods have spin only where it found one. Free molecules and solids were relaxed in rev-vdW-DF2 too, in cells and meshes of their own, and each method has one cutoff for them and the slab. Atoms count as bonded within 1.22 times the sum of their covalent radii plus 0.1 Å, and hollows of different stacking aren't told apart. Wavenumbers are with the slab held still, so by the reduced mass the stretch of a bond to one of its atoms is too low, by up to about half where that atom is much the lighter.", "search": "The learned potential PET-MAD relaxed 112 starts, which were made by docking it at random sites. It then tried 96 changes to the lowest. Another learned potential relaxed 144 more starts. DFT relaxed 4 of the proposed structures.", "known_errors": ["Against 9 binding energies of H, O and small molecules on Ru, Rh and Ir, derived from measurements, the mean absolute error was 0.33 eV (29% of the mean size) in rev-vdW-DF2, 0.49 (43%) in r²SCAN+rVV10, 0.33 (29%) in optB88-vdW and 0.29 (25%) in RPBE. In rev-vdW-DF2, all of them were too strong. RPBE's error is mostly that of NH₃ and two alkanes, which it binds too weakly or not at all. In rev-vdW-DF2, 7 differences between them of over 0.2 eV (0.61 on average) were 25% off, and 100% had the right sign. So rev-vdW-DF2 missed our pass mark (0.2 eV and 25%, with differences under 50% off and 85% right in sign). Trends between faces are barely tested. No measured case had a halogen, a precursor or a large ligand, or was on Mo or a compound.", "In all 26 whole reactions that were checked against tabulated enthalpies (of metal halides, carbonyls and RuO₄), all four methods put the way from the gaseous precursor to the film too far uphill, by a mean 1.6 to 1.9 eV a molecule (47% to 57% of the mean size). Their spread doesn't show this error, and how it's shared among the steps is unknown.", "A random 75 early fragments were searched again, about three times as hard and from another seed. In rev-vdW-DF2 that found a state over 0.1 eV lower (3% of a mean formation energy) in 6 of them, by at most 0.8 eV. The larger ones among them had had about 50 to 65 starts on PET-MAD, where later ones have 112."], "first_starts_that_became_something_else_on_PET-MAD": {"Ti(CH3CH(CH3)O)2(NH2)* + H*": 11}, "formation_energy_eV": {"reaction": "Ti(solid) + 6 CH4(g) + 2 H2O(g) + NH3(g) → Ti(CH3CH(CH3)OH)(CH3CH(CH3)O)(NH2)* + 7 H2(g)", "rev-vdW-DF2": 0.69, "r²SCAN+rVV10": 0.78, "optB88-vdW": 0.25, "RPBE": 3.79, "range": "3.54 eV, 257% of their mean size (0.53 eV without RPBE)", "signs": "agree"}, "in_rev-vdW-DF2": {"bonded": "Ti to 1 N and 4 Ti; O to 1 Ti; N to 1 Ti", "bonds_to_the_slab_Å": {"Ti1–N(s)": [1.92], "Ti1–Ti(s)": [2.82, 2.9, 2.96, 3.15], "O24–Ti(s)": [2.17], "N25–Ti(s)": [2.22]}, "own_bonds_Å": {"C2–C6": 1.52, "C6–C8": 1.52, "Ti1–O12": 2.2, "C6–O12": 1.47, "C14–C18": 1.52, "C18–C20": 1.52, "Ti1–O24": 1.94, "C18–O24": 1.42, "Ti1–N25": 2.07}, "bader_charge_e": 0.05, "bader_charges_e": {"Ti1": 1.42, "C2": 0.03, "C6": 0.44, "C8": 0.0, "O12": -1.1, "C14": 0.01, "C18": 0.54, "C20": 0.02, "O24": -1.18, "N25": -1.28}, "work_function_eV": {"clean": 3.18, "with_it": 2.37}, "d_band_centre_of_the_bonded_atoms_when_clean_eV": 0.79, "largest_move_of_a_slab_atom_Å": 0.15, "wavenumbers_cm-1": "38 46 59 64 77 86 99 104 134 148 154 170 199 218 227 231 263 278 311 330 339 355 378 402 424 457 474 488 512 531 591 620 794 826 890 902 906 911 917 947 1043 1108 1118 1123 1137 1146 1234 1287 1307 1322 1334 1350 1351 1355 1368 1423 1426 1428 1430 1435 1445 1451 1453 1457 2801 2918 2929 2935 2940 2967 2990 2999 3000 3006 3006 3007 3011 3027 3319 3430 3604", "poses_and_their_eV_above_it_on_the_structures_mesh": [["Ti to 1 N and 4 Ti; O to 1 Ti; N to 1 Ti", 0.0], ["Ti to 1 N and 4 Ti; O to 1 Ti; N to 1 Ti", 0.02]], "structure_Å": "Ti1 0.00 0.00 1.91; C2 -2.58 0.17 5.55; H3 -2.05 -0.77 5.77; H4 -2.20 0.95 6.22; H5 -3.65 0.03 5.77; C6 -2.40 0.57 4.09; H7 -2.76 -0.23 3.42; C8 -3.06 1.89 3.74; H9 -2.66 2.71 4.36; H10 -2.91 2.13 2.68; H11 -4.14 1.83 3.93; O12 -0.96 0.63 3.79; H13 -0.59 1.46 4.13; C14 0.38 -2.65 4.08; H15 0.52 -3.56 4.70; H16 1.36 -2.37 3.66; H17 0.03 -1.84 4.73; C18 -0.62 -2.92 2.96; H19 -0.21 -3.75 2.34; C20 -1.99 -3.34 3.48; H21 -2.67 -3.51 2.63; H22 -1.92 -4.27 4.06; H23 -2.42 -2.56 4.12; O24 -0.74 -1.79 2.11; N25 1.26 1.61 2.20; H26 0.91 2.50 2.57; H27 2.21 1.48 2.54; Ti(s) -1.68 1.07 -0.09; Ti(s) 1.34 1.79 -0.02; Ti(s) -0.91 -1.94 -0.04; Ti(s) 2.10 -1.20 -0.11; N(s) 0.21 -0.08 0.01"}, "run_times": ["a search for a fragment's poses with the learned potential PET-MAD (147 atoms): 1,199 s on 16 vCPUs (AMD EPYC).", "relaxations with a learned potential, and not DFT (147 atoms): 36 s on one shared H100.", "rev-vdW-DF2 relaxation of a slab, 5 runs (120 to 147 atoms): 53 to 1,088 s each on 16 vCPUs (AMD EPYC, Intel Xeon).", "rev-vdW-DF2 single point on a slab, with a search for lower electronic states, 3 runs (120 to 147 atoms): 85 to 1,366 s each on 16 vCPUs (AMD EPYC, Intel Xeon).", "r²SCAN+rVV10 single point on a slab, with a search for lower electronic states, 2 runs (120 to 147 atoms): 243 to 297 s each on 16 vCPUs (AMD EPYC, Intel Xeon).", "optB88-vdW single point on a slab, with a search for lower electronic states, 2 runs (120 to 147 atoms): 63 to 111 s each on 16 vCPUs (AMD EPYC, Intel Xeon).", "RPBE single point on a slab, with a search for lower electronic states, 2 runs (120 to 147 atoms): 45 to 105 s each on 16 vCPUs (Intel Xeon).", "rev-vdW-DF2 force constants of an adsorbate by finite differences in the DFT code, 5 runs (147 atoms): 797 to 2,939 s each on 16 vCPUs (AMD EPYC, Intel Xeon)."]}